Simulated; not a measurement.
{"formula": "Gd2BiO2", "space_group": "I4/mmm", "property": "dilute substitutional solute", "of": {"solute": "Cr"}, "method": {"name": "r²SCAN supercell, relaxed in a fixed cell and corrected for its strain", "program": "dft", "known_error": "In pure non-magnetic metals, plain r²SCAN missed 22 measured heats of solution by 0.13 eV on average and up to 0.5, 32 changes of volume by 0.6 Å³ and up to 3.8, with transition metals' the worst, and 18 bindings with a vacancy by 0.07 eV and up to 0.2, and all three heats at saturation were 0.3 to 0.7 eV too high; no compound was checked; no magnet was checked in this functional."}, "notes": ["One atom of Cr took the place of one of Bi or Gd or O in an antiferromagnetic supercell of 60 atoms that repeats every 11.1 Å, and the atoms were relaxed in the fixed cell. Each of three unlike sites was calculated.", "The values leave out spin–orbit coupling.", "The remaining notes are on the crystal's structure and ground state.", "Without a U, r²SCAN can turn an insulating oxide or halide with moments into a metal.", "r²SCAN can choose the wrong magnetic order in a metal."], "caution": "Some of these results are doubtful; see the notes after them.", "structure": {"cell": {"a": 3.908, "c": 13.643}, "sites": [["Gd", "4e", 0, 0, 0.3335], ["Bi", "2a", 0, 0, 0], ["O", "4d", 0, 0.5, 0.25]], "relaxed_in": "r²SCAN", "starting_structure": "a calculated one from the Materials Project"}, "values": {"replaces": "Bi", "heat_of_solution_from_its_element_eV": 1.1, "chemical_potential_of_the_replaced_atom_for_that_heat_from_its_element_eV": -1.4, "heat_of_solution_at_saturation_eV": 1.1, "change_of_volume_Å3_per_solute_atom": 4.0, "solute_moment_μB": 4.4}, "ground_state": {"method": "r²SCAN", "program": "dft", "energy_above_hull_meV_per_atom": 0, "magnetic_order": "antiferromagnetic"}, "notes_on_the_results": {"notes": ["Its heat of solution on Bi is 1.10 eV, counted from antiferromagnetic bcc Cr (space group Im-3m). That is for the growth of the host that favours the solute most, with a chemical potential, counted from the element at 0 K, of −1.40 eV for Bi, in equilibrium with solid GdBi from the Materials Project and solid Gd₂O₃ from the Materials Project. The heat would be 1.36 eV on Gd and 3.41 eV on O, in the growth that favours each. So those differences needn't be site preferences. The Cr prefers the site of Bi to that of O by 2.31 eV where the host is grown poorest in Bi or O, and the site of Gd to that of Bi by 1.13 eV where it is poorest in Gd. None of the compounds of Cr that were calculated would form first in that growth, so the heat at saturation is the same. The higher the heat at saturation, the less dissolves. r²SCAN puts the magnetic metal Cr too low in energy beside many of its compounds, so a heat that is counted from it may be some tenths of an eV too high, above all where the solute loses its moment.", "With the Cr on Bi, relaxing moves the nearest atoms: 8 Gd by 0.09 Å outwards on average; 4 Bi by 0.56 Å inwards; 8 O by 0.08 Å outwards. The Cr stays on the site, and as nearest neighbours has 4 Bi at 3.35 Å, 8 Gd at 3.64 to 3.69 Å and 8 O at 4.01 Å. By the cell's stress and the host's bulk modulus, each atom of Cr would swell the crystal by 4.0 Å³, or 19% of a mean atom's volume. One Bi lies 7.4 Å away, about as far as the supercell reaches, yet its bond to one Bi, which is 7.4 Å from the defect, goes from 3.91 to 4.12 Å. So the distortion may be that of the defect and its copies together, and a lone one's may differ. The Cr has a moment of 4.44 μB. A real solute's may fluctuate or be screened, which this calculation can't show, and its size and heat depend on it. The cell has a net moment of 4.48 μB, along the solute's.", "On Gd the Cr would change the volume by −0.4 Å³, ends 0.93 Å off the site, has a moment of 2.86 μB, and has 4 O at 1.97 Å. On O it would change the volume by +2.6 Å³, ends 1.53 Å off the site, has a moment of 3.22 μB, and has 2 O at 2.07 to 2.12 Å.", "No site between the atoms was calculated. Each cell was relaxed again after the Cr had been pushed 0.3 Å off its place, so that no symmetry could hold it. That lowered the cell's energy by 0.98 eV for the lone Cr on O, and the results above are for that form. A lower form may still have been missed. Zero-point motion and the entropy of vibrations are left out."]}, "run_times": {"this_property": ["Choice of a supercell: 3 s on 16 vCPUs (AMD EPYC).", "r²SCAN single point (10 atoms, 864 k-points, spin-polarised): 2.2 min on 16 vCPUs (AMD EPYC).", "r²SCAN single point, 14 runs (spin-polarised): from 61 s (60 atoms, 16 k-points) to 12 min (60 atoms, 144 k-points) on 16 vCPUs (AMD EPYC), summing to 48 min.", "r²SCAN single point, 2 runs (60 atoms, 144 k-points, spin-polarised): 8.0 to 15 min each on 32 vCPUs.", "r²SCAN relaxation in a fixed cell, 10 runs (60 atoms, 16 k-points, spin-polarised): from 83 s (4 steps) to 6.7 min (11 steps) on 16 vCPUs (AMD EPYC), summing to 35 min.", "Together these used 35 vCPU-hours.", "Its runs, timed or not, include those on the perfect crystal, but not any shared ones behind its elements' energies and its competing phases."]}}